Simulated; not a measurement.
{"formula": "CsCr3F9", "space_group": "P6/mmm", "property": "optical response and colour of a metal", "method": {"name": "r²SCAN+U (U = 1 eV on Cr)", "program": "dft", "known_error": "In our tests on 21 metals, its reflectance near 633 nm missed the measured one by 4 percentage points in the median, but by 19 to 28 in copper, TiN and AuAl₂, and in an earlier test by 38 in VN."}, "notes": ["The spectrum is that of independent particles, without local fields or spin–orbit coupling. The free electrons' damping isn't calculated, but taken as 0.1 eV. The transitions between bands are smeared by 0.1 eV, and their lifetimes, which would smooth peaks and dips, are left out.", "A reflectance is a flat surface's at normal incidence, and the colour is that of its mirror reflection in daylight. They and ε are means over polarisations. The film is free-standing and has that mean ε, and the sunlight is AM1.5G. The sphere is far smaller than the wavelength, and a value for a range is a mean over photon energy.", "The lowest plasmon is taken as the first energy at which ε₁ rises through zero with an ε₂ under 2, or under 5 if that zero is sharp. The strongest peak of energy loss can lie far higher.", "The remaining notes are on the crystal's structure and ground state.", "r²SCAN+U can choose the wrong magnetic order, or give one to a crystal that really has none."], "caution": "Some of these results are doubtful; see the notes after them.", "values": {"unscreened_plasma_energy_of_free_electrons_eV": 1.9, "least_unscreened_plasma_energy_over_polarisations_eV": 0.33, "polarisation_of_plasmon_and_onset": "along c", "lowest_plasmon_eV": 2.24, "interband_onset_eV": null, "width_of_clear_window_above_plasmon_eV": 5.37, "reflectance_percent": {"450 nm": 4, "550 nm": 16, "633 nm": 30, "650 nm": 30}, "permittivity_at_633_nm": {"ε1": 1.2, "ε2": 0.12}, "interband_ε2": {"0.5 eV": 0.01, "0.75 eV": 1.3, "1 eV": 2.2, "1.25 eV": 1.0, "1.5 eV": 0.26, "2 eV": 0.06, "3 eV": 0.03, "5 eV": 0.08}, "colour_CIELAB": {"L*": 49, "a*": 20, "b*": 45, "C*": 49}, "sunlight_absorbed_by_an_opaque_piece_percent": 75, "daylight_through_a_10_nm_film_percent": 99, "width_of_hyperbolic_range_eV": 1.85, "absorption_of_a_small_sphere_in_water_um2_per_um3": {"400 to 700 nm": 0.96, "700 to 1350 nm": 22}, "mean_interband_ε2_from_800_to_2500_nm": 1.2}, "structure": {"cell": {"a": 7.428, "c": 3.952}, "sites": [["Cs", "1a", 0, 0, 0], ["Cr", "3g", 0.5, 0, 0.5], ["F", "3f", 0.5, 0, 0], ["F", "6m", 0.2042, 0.4084, 0.5]], "relaxed_in": "r²SCAN+U (U = 1 eV on Cr)", "starting_structure": "a calculated one from the Alexandria database"}, "ground_state": {"method": "r²SCAN+U", "program": "dft", "energy_above_hull_meV_per_atom": 0, "magnetic_order": "ferromagnetic"}, "notes_on_the_results": {"notes": ["The free electrons' plasma energy is 1.90 eV (0.3 across c and 3.3 along c). The plasmon is given for light polarised along c, where the crystal conducts best. With the transitions between bands, the lowest plasmon lies at 2.24 eV, where that polarisation's ε₁ rises through zero and ε₂, with the free electrons' part, is 0.09. By axis, the lowest plasmons are: 0.31 eV across c and 2.24 eV along c.", "Up to 8 eV, the mean ε₂ of the transitions between bands has local peaks of 2.6 at 0.9 eV and 0.46 at 3.9 eV. For light polarised along c, the ε₂ of the transitions between bands is already over 1 at 0.3 eV, the lowest energy that is looked at, so no onset is given. But it falls under 1 higher up. Counting only energies below 5 eV, it stays there longest from 1.16 eV, and that stretch ends at 7.62 eV. It stays under 1 from the plasmon up to 7.62 eV, which is a clear window of 5.37 eV.", "At 633 nm, by axis, ε is 2.2 + 0.10i across c and −0.79 + 0.16i along c. Depending on the polarisation, it reflects 4% across c and 82% along c, a contrast of 78 points.", "Between 0.5 and 5 eV, a small sphere of it in water absorbs with its most prominent peak at 1.45 eV, where its cross-section for each volume is 105 μm² per μm³ and ε is −3.5 + 0.50i for the polarisation that absorbs most. The sphere's plasmon needs ε₁ near −3.5 and a small ε₂.", "From 0.35 eV to 2.20 eV the crystal is hyperbolic: ε₁ is negative for one polarisation and positive for another, and in both larger in size than ε₂. The loss matters least at 1.54 eV, where ε is 1.8 + 0.25i across c and −2.8 + 0.42i along c. Its lower end is set by the positive ε₁, and just beyond it ε is 0.52 + 0.80i across c. Its upper end is set by the negative ε₁, and just beyond it ε is −0.08 + 0.10i along c.", "These are the figures of the magnetic order that is given, and can change much with that order. The plasma energy and colour can be far off if the moments are false. Its free electrons move almost only along one direction. Such a metal often opens a gap by a Peierls distortion, which needs a larger cell or less symmetry than the relaxation allows.", "The remaining notes are on the crystal's structure and ground state.", "The ground state's Fermi level lies about 0.7 eV above a gap of about 1.5 eV, with 1 electron between them for every 13 atoms.", "The crystal comes out as a metal with its U, which suits insulators: a U favours moments, and an order of charges or orbitals that would open a gap can be missed."]}, "run_times": {"this_property": ["r²SCAN+U single point with independent-particle optics (13 atoms, 624 k-points, 138 bands, k·p interpolation between the k-points, spin-polarised): 59 s on 16 vCPUs (Intel Xeon)."]}}